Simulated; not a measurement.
{"formula": "Cs2RbCo(CN)6", "space_group": "P2_1/c", "property": "relaxed structure and formation energy", "method": {"name": "r²SCAN", "program": "dft", "known_error": "On compounds other than oxides and halides in our tests, it missed measured formation enthalpies by 0.06 eV per atom and volumes by 1.6% on average. Its competing phases and elements may have used one too. Put on one zero, their energies agreed within 0.13 meV per atom in nine of ten, but about one magnetic run in fifty ended in another state."}, "notes": ["The hull is built from a list of measured and predicted phases of these elements, in the same method. Most of those were relaxed by a learned potential and then loosely by DFT, which in a few left the potential's cell as it was.", "In our tests the cohesive energies of 22 transition metals missed by 0.4 eV per atom on average, and a compound carries its elements' errors in proportion.", "A label such as C1 counts that element's sites, in the structure's order.", "Our list of phases has no other structure of this formula, so none was compared.", "The gap in r²SCAN is typically 20 to 30% too narrow, by our tests.", "r²SCAN puts the magnetic metals Cr, Fe and Co too low in energy beside many of their compounds, so this crystal's energy above the hull may be too high."], "structure": {"cell": {"a": 7.75, "b": 8.274, "c": 13.471, "beta": 124.13}, "sites": [["Cs", "4e", 0.2209, 0.0738, 0.7466], ["Rb", "2a", 0, 0, 0], ["Co", "2d", 0.5, 0, 0.5], ["C", "4e", 0.2681, 0.1208, 0.4657], ["C", "4e", 0.3377, 0.6888, 0.9532], ["C", "4e", 0.4233, 0.0296, 0.3424], ["N", "4e", 0.121, 0.1935, 0.442], ["N", "4e", 0.2343, 0.6957, 0.4234], ["N", "4e", 0.377, 0.0516, 0.245]], "relaxed_in": "r²SCAN", "before_relaxation": {"source": "a calculated one from the Open Quantum Materials Database", "space_group": "P2_1/c", "cell": {"a": 7.629, "b": 8.14, "c": 13.376, "beta": 124.29}, "sites": [["Cs", "4e", 0.2268, 0.0708, 0.7489], ["Rb", "2a", 0, 0, 0], ["Co", "2d", 0.5, 0, 0.5], ["C", "4e", 0.2648, 0.1195, 0.4669], ["C", "4e", 0.3416, 0.6935, 0.9567], ["C", "4e", 0.418, 0.0268, 0.341], ["N", "4e", 0.1135, 0.1924, 0.4442], ["N", "4e", 0.2412, 0.6848, 0.4288], ["N", "4e", 0.3698, 0.048, 0.2416]]}}, "values": {"formation_energy_eV_per_atom": -0.247, "energy_above_hull_meV_per_atom": 26, "cohesive_energy_eV_per_atom": 5.33, "band_gap_eV": 4.9, "gap_is_direct": true, "least_direct_gap_eV": 4.9, "density_g_per_cm3": 2.63, "volume_Å3_per_atom": 22.34, "magnetic_order": "none", "dimensions_of_bonding": 3, "is_polar": false, "nearest_neighbours_Å": {"C–N": 1.16, "Co–C": 1.87, "Rb–N": 2.96, "Cs–N": 3.22}, "neighbours": {"Cs": "7 N at 3.22 to 3.85 Å [1 more N at 4.19 Å]", "Rb": "6 N (4 at 2.96 and 2 at 3.01 Å) [RbN₆ octahedron, angles 85 to 95°]", "Co": "6 C (4 at 1.87 and 2 at 1.88 Å) [CoC₆ octahedron]", "C1, C2 and C3": "1 N at 1.16 Å and 1 Co at 1.87 to 1.88 Å (N–C–Co 178 to 179°)", "N1": "1 C at 1.16 Å, 1 Rb at 2.96 Å and 3 Cs (1 at 3.29, 1 at 3.68 and 1 at 3.85 Å)", "N2 and N3": "1 C at 1.16 Å, 1 Rb at 2.96 to 3.01 Å and 2 Cs at 3.22 to 3.50 Å"}, "shortest_distances_of_other_pairs_Å": {"Cs–C": 3.55}, "lowest_mixture_of_other_formulas": [{"formula": "RbC2N3", "space_group": "P2_1/c", "share_of_atoms": 0.375, "formation_energy_eV_per_atom": -0.251, "structure_is_from": "the Materials Project"}, {"formula": "Cs2CN2", "space_group": "C2/m", "share_of_atoms": 0.234, "formation_energy_eV_per_atom": -0.566, "structure_is_from": "the Materials Project"}, {"formula": "CsC2N3", "space_group": "P1", "share_of_atoms": 0.188, "formation_energy_eV_per_atom": -0.25, "structure_is_from": "our own calculations"}, {"formula": "C", "share_of_atoms": 0.141}, {"formula": "Co", "share_of_atoms": 0.062}], "energy_above_that_mixture_meV_per_atom": 26}, "notes_on_the_results": {"notes": ["DFT reaches this structure both by itself and after a learned potential has taken the relaxation's first steps. No distortion of lower symmetry was looked for, except any that an order of spins or orbitals brings, so the crystal may be unstable against one.", "The formation energy is relative to bcc Cs, bcc Rb, ferromagnetic fcc Co (lower in r²SCAN than its usual form), graphite and N₂ molecules.", "No moments survive from a start with parallel spins.", "The band gap is direct, at the zone-boundary point k = (0.5, 0.5, −0.5). Here k is in the reciprocal axes of the conventional cell."]}, "run_times": {"relaxation_and_ground_state": ["The learned potential PET-OMat, first guess at the structure, which DFT may not use (32 atoms): 13 s on 4 vCPUs (AMD EPYC).", "r²SCAN single point, 5 runs (32 atoms): from 14 s (18 k-points, spin-polarised) to 15 s (60 k-points) on 16 vCPUs (AMD EPYC), summing to 72 s.", "r²SCAN relaxation, 2 runs (32 atoms): 11 s (12 k-points, 4 steps) and 21 s (18 k-points, 6 steps) on 16 vCPUs (AMD EPYC).", "r²SCAN single point with band energies, 2 runs (32 atoms, 18 k-points): 15 s (bands at 35 k-points) and 22 s (bands at 57 k-points) on 16 vCPUs (AMD EPYC).", "Together these used 38 vCPU-minutes."]}}